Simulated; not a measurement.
{"formula": "SrInBi", "space_group": "P3m1", "property": "relaxed structure and formation energy", "method": {"name": "r²SCAN+rVV10", "program": "our DFT code"}, "notes": ["A learned potential took the relaxation's first steps, and DFT finished it. No distortion of lower symmetry was looked for, except any that an order of spins or orbitals brings, so the crystal may be unstable against one.", "The values with spin–orbit coupling rest on a further run, with no atom moved. All the others leave it out. In our tests on six compounds, our DFT code and VASP differed by 0.01 eV per atom on average in the coupling's effect on the formation energy. The states at the Fermi level that it has with the coupling are averaged over about 0.1 eV.", "The hull is built from a list of measured and predicted phases of these elements, in the same method. Most of those were relaxed by a learned potential and then loosely by DFT, which in a few left the potential's cell as it was.", "Without spin–orbit coupling, which lowers free atoms of Tl, Pb, Bi and Po, the cohesive energy is too high.", "The formation energy is relative to fcc Sr (ferromagnetic in r²SCAN+rVV10, unlike the real metal; the moments lower that metal by about 8 meV per Sr atom), fcc In and rhombohedral Bi.", "Without spin–orbit coupling, the gap in r²SCAN+rVV10 of a compound of Pb, Bi or Po can be far wider than the real one, as it is in PbTe and Bi₂Te₃.", "With spin–orbit coupling a gap in r²SCAN+rVV10 is usually too narrow, so it needn't be nearer the real one than the gap without."], "caution": "Some of these results are doubtful; see the notes after them.", "values": {"formation_energy_eV_per_atom": -0.644, "energy_above_hull_meV_per_atom": 89, "cohesive_energy_eV_per_atom": 3.02, "band_gap_eV": 0.28, "gap_is_direct": false, "least_direct_gap_eV": 0.61, "density_g_per_cm3": 6.62, "volume_Å3_per_atom": 34.42, "magnetic_order": "none", "formation_energy_with_spin_orbit_eV_per_atom": -0.632, "band_gap_with_spin_orbit_eV": 0.0, "states_at_fermi_level_with_spin_orbit_per_eV_per_atom": 0.03, "dimensions_of_bonding": 3, "is_polar": true, "nearest_neighbours_Å": {"In–Bi": 3.03, "Sr–In": 3.38}, "neighbours": {"Sr": "3 In at 3.38 Å and 3 Bi at 3.40 Å", "In": "3 Bi at 3.03 Å and 3 Sr at 3.38 Å", "Bi": "3 In at 3.03 Å and 3 Sr at 3.40 Å"}, "lowest_mixture_of_other_formulas": [{"formula": "Sr5In2Bi6", "space_group": "Pbam", "share_of_atoms": 0.722, "formation_energy_eV_per_atom": -0.859, "structure_is_from": "the Materials Project"}, {"formula": "SrIn4", "space_group": "I4/mmm", "share_of_atoms": 0.278, "formation_energy_eV_per_atom": -0.404, "structure_is_from": "the Materials Project"}], "energy_above_that_mixture_meV_per_atom": 89}, "structure": {"cell": {"a": 4.722, "c": 5.347}, "sites": [["Sr", "1a", 0, 0, 0], ["In", "1b", "1/3", "2/3", 0.3737], ["Bi", "1c", "2/3", "1/3", 0.6214]], "relaxed_in": "r²SCAN+rVV10", "before_relaxation": {"source": "a calculated one from the Alexandria database", "space_group": "P3m1", "cell": {"a": 4.819, "c": 5.345}, "sites": [["Sr", "1a", 0, 0, 0], ["In", "1b", "1/3", "2/3", 0.3735], ["Bi", "1c", "2/3", "1/3", 0.6252]]}}, "notes_on_the_results": {"notes": ["With a gap as narrow as this crystal's, r²SCAN+rVV10 can put the wrong valley lowest, as it does in Ge.", "Another structure of this formula, one from Alexandria in space group Pnma, lies 73 meV per atom below the crystal. That structure has a formation energy of −0.716 eV per atom and 34.7 Å³ per atom, and is listed with 12 atoms in its primitive cell. On its own mesh of k-points, that structure's gap is zero in r²SCAN+rVV10.", "No moments survive from a start with parallel spins.", "The band gap is indirect, from a point near k = (0.11, 0, 0.39) to a point near k = (0.36, 0, 0.16). The least direct gap lies at a point near k = (0.13, 0, 0.36). Here k is in the reciprocal axes of the conventional cell.", "With spin–orbit coupling any gap is at most 0.05 eV."], "on_the_method": {"known_error": "On compounds with a large volume per atom in our tests, it missed measured formation enthalpies by 0.06 eV per atom and volumes by 1.7% on average. Its competing phases and elements may have used any of our builds. Put on one zero, their energies agreed within 0.13 meV per atom in nine of ten, but about one magnetic run in fifty ended in another state."}}, "run_times": {"relaxation_and_ground_state": ["The learned potential PET-MAD, first guess at the structure, which DFT may not use (3 atoms): 9 s on 4 vCPUs (AMD EPYC).", "Our DFT code, r²SCAN+rVV10 single point, 3 runs (3 atoms): from 3 s (135 k-points) to 7 s (448 k-points) on 4 vCPUs (AMD EPYC), summing to 15 s.", "Our DFT code, r²SCAN+rVV10 relaxation (3 atoms, 180 k-points, 6 steps): 10 s on 4 vCPUs (AMD EPYC).", "Our DFT code, r²SCAN+rVV10 single point with band energies, 4 runs (3 atoms, 288 k-points): from 4 s (bands at 22 k-points) to 7 s (bands at 133 k-points) on 4 vCPUs, summing to 22 s.", "Our DFT code, r²SCAN+rVV10+SOC single point with band energies (3 atoms, 135 k-points, bands at 12 k-points): 6 s on 4 vCPUs (AMD EPYC).", "Our DFT code, r²SCAN+rVV10+SOC single point with density of states (3 atoms, 1,617 k-points): 63 s on 16 vCPUs (Intel Xeon).", "Together these used 21 vCPU-minutes."]}}